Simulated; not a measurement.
{"formula": "BaSrZnGa", "space_group": "R3m", "property": "optical response and colour of a metal", "method": {"name": "r²SCAN+rVV10", "program": "dft", "known_error": "In our tests on 21 metals, its reflectance near 633 nm missed the measured one by 4 percentage points in the median, but by 19 to 28 in copper, TiN and AuAl₂, and in an earlier test by 38 in VN."}, "notes": ["The spectrum is that of independent particles, without local fields or spin–orbit coupling. The free electrons' damping isn't calculated, but taken as 0.1 eV. The transitions between bands are smeared by 0.1 eV, and their lifetimes, which would smooth peaks and dips, are left out.", "A reflectance is a flat surface's at normal incidence, and the colour is that of its mirror reflection in daylight. They and ε are means over polarisations. The film is free-standing and has that mean ε, and the sunlight is AM1.5G. The sphere is far smaller than the wavelength, and a value for a range is a mean over photon energy.", "These are the figures of the magnetic order that is given, and can change much with that order. The plasma energy and colour can be far off if the moments are false. Local fields would change ε most for light polarised perpendicular to its layers.", "The lowest plasmon is taken as the first energy at which ε₁ rises through zero with an ε₂ under 2, or under 5 if that zero is sharp. The strongest peak of energy loss can lie far higher. Over 8 eV ε₁ often grazes zero, so the plasmon can be many eV wide, and another zero could have counted. Its energy hasn't been tested against measurement.", "The remaining notes are on the crystal's structure and ground state.", "r²SCAN+rVV10 can give a metal moments that are too large, or that the real one lacks, and can choose the wrong order."], "caution": "The crystal's structure or ground state is in some doubt; see the notes after the results.", "values": {"unscreened_plasma_energy_of_free_electrons_eV": 2.21, "least_unscreened_plasma_energy_over_polarisations_eV": 1.55, "polarisation_of_plasmon_and_onset": "across c", "lowest_plasmon_eV": 9.07, "interband_onset_eV": null, "reflectance_percent": {"450 nm": 43, "550 nm": 56, "633 nm": 58, "650 nm": 58}, "permittivity_at_633_nm": {"ε1": -6.2, "ε2": 12}, "interband_ε2": {"0.5 eV": 44, "0.75 eV": 40, "1 eV": 27, "1.25 eV": 27, "1.5 eV": 19, "2 eV": 11, "3 eV": 3.9, "5 eV": 3.5}, "plasmonic_quality_−ε1/ε2_at_633_nm": 0.53, "colour_CIELAB": {"L*": 79, "a*": -3, "b*": 13, "C*": 13}, "sunlight_absorbed_by_an_opaque_piece_percent": 44, "daylight_through_a_10_nm_film_percent": 45, "width_of_hyperbolic_range_eV": 0.0, "absorption_of_a_small_sphere_in_water_um2_per_um3": {"400 to 700 nm": 39, "700 to 1350 nm": 6.7}, "mean_interband_ε2_from_800_to_2500_nm": 30}, "structure": {"cell": {"a": 4.483, "c": 24.904}, "sites": [["Ba", "3a", 0, 0, 0], ["Sr", "3a", 0, 0, 0.1739], ["Zn", "3a", 0, 0, 0.4257], ["Ga", "3a", 0, 0, 0.7581]], "relaxed_in": "r²SCAN+rVV10", "starting_structure": "a calculated one from the Alexandria database"}, "ground_state": {"method": "r²SCAN+rVV10", "program": "dft", "energy_above_hull_meV_per_atom": 15, "magnetic_order": "ferromagnetic", "kind_of_order_is_decided_in_this_method": false}, "notes_on_the_results": {"notes": ["The free electrons' plasma energy is 2.21 eV (2.5 across c and 1.6 along c). The plasmon is given for light polarised across c, where the crystal conducts best. That polarisation's ε₁ first rises through zero at 0.30 eV, but with an ε₂ of 57 that is too damped to count as a plasmon. The lowest zero that is sharp, or has little loss, is the plasmon at 9.07 eV.", "Up to 8 eV, the mean ε₂ of the transitions between bands has local peaks of 43 at 0.6 eV and 6.2 at 4.1 eV. For light polarised across c, the ε₂ of the transitions between bands is already over 1 at 0.3 eV, the lowest energy that is looked at, so no onset is given. A clear window, in which it stays under 1 just above the plasmon, is looked for only where the plasmon lies under 5 eV.", "At 633 nm, depending on the polarisation, it reflects 61% across c and 53% along c, a contrast of 8 points.", "Between 0.5 and 5 eV, a small sphere of it in water absorbs with its most prominent peak at 2.91 eV, where its cross-section for each volume is 61 μm² per μm³ and ε is −2.5 + 3.7i for the polarisation that absorbs most. By 5 eV that cross-section has risen further, to 108. The sphere's plasmon needs ε₁ near −3.5 and a small ε₂.", "From 2.51 eV to 3.68 eV, ε₁ is negative for one polarisation and positive for another, and that is the widest of several such stretches. But to count as hyperbolic it has to be larger in size than ε₂ in both, and no such range is 0.05 eV wide. Within that stretch it comes nearest at 2.96 eV, where ε is −2.1 + 3.6i across c and 2.1 + 4.6i along c.", "The remaining notes are on the crystal's structure and ground state.", "The magnetic order is undecided, since no order with opposed spins was tried."]}, "run_times": {"this_property": ["r²SCAN+rVV10 single point with independent-particle optics (4 atoms, 1,728 k-points, 73 bands, k·p interpolation between the k-points, spin-polarised): 77 s on 16 vCPUs (AMD EPYC)."]}}